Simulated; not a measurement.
{"formula": "GeNb2O6", "space_group": "C2/c", "property": "Seebeck coefficient against doping and temperature", "of": {"carriers": "holes"}, "method": {"name": "Boltzmann equation at a constant relaxation time, on HSE06's bands with spin–orbit coupling, as our own script fitted them to its levels and r²SCAN's", "program": "The DFT code and BoltzTraP2 26.3.1", "known_error": "In our only tests with gaps over 1 eV in r²SCAN, on three oxides and TiCoSb, whose gaps reach 2.2 eV, it fell short of all 14 measured coefficients, typically by a third. Our checks add no k-points between the lines that a note describes, so a value can occasionally be off by several times what they show, above all where many bands cross near an edge, as in a supercell."}, "notes": ["Each mass is that of one parabolic band with as many holes and the same conductivity or Seebeck coefficient.", "The values without an axis are for grains of all orientations side by side. In so low a symmetry the axes are the conductivity's principal ones, which are found anew at each doping and temperature.", "While one sign of carrier conducts, the coefficient depends on how the relaxation time changes with energy, and not on its length. The second set of values has scattering in proportion to the density of states, which in doped crystals missed measurements by more, nearly always falling short, and sometimes had the wrong sign.", "The highest power factor is sought among the dopings of 10¹⁷ to 10²¹ per cm³ that give the coefficient the carriers' own sign, and leave the Fermi level within 0.5 eV of the gap.", "Doping only moves the Fermi level in the static crystal's bands, which is crude at 10²¹ per cm³. Phonon drag and polarons are left out, and whether the crystal can be so doped or so heated isn't calculated.", "The remaining notes are on the crystal's structure and ground state.", "The gap in r²SCAN is typically 20 to 30% too narrow, by our tests."], "caution": "The crystal's structure or ground state is in some doubt; see the notes after the results.", "values": {"net_doping_per_cm3": [1e+18, 1e+19, 1e+20, 1e+21], "seebeck_coefficient_microvolt_per_K": {"300 K": [616, 418, 224, 63], "600 K": [691, 493, 296, 111], "900 K": [732, 534, 336, 144]}, "seebeck_coefficient_with_scattering_by_density_of_states_microvolt_per_K": {"300 K": [581, 383, 188, 22], "600 K": [649, 450, 253, 67], "900 K": [696, 498, 300, 113]}, "seebeck_coefficient_by_axis_microvolt_per_K": {"best conducting": {"300 K": [611, 413, 218, 58], "600 K": [683, 484, 287, 102], "900 K": [722, 524, 326, 135]}, "second": {"300 K": [629, 431, 237, 80], "600 K": [718, 520, 323, 139], "900 K": [762, 563, 365, 166]}, "third": {"300 K": [646, 448, 250, 65], "600 K": [701, 502, 303, 104], "900 K": [739, 540, 342, 148]}}, "conductivity_over_relaxation_time_1e18_per_ohm_m_s": {"300 K": [0.017, 0.17, 1.7, 13], "600 K": [0.013, 0.13, 1.3, 10], "900 K": [0.01, 0.1, 1.0, 8.3]}, "conductivity_over_relaxation_time_by_axis_1e18_per_ohm_m_s": {"best conducting": {"300 K": [0.039, 0.39, 3.8, 28], "600 K": [0.029, 0.29, 2.8, 21], "900 K": [0.021, 0.21, 2.1, 17]}, "second": {"300 K": [0.009, 0.09, 0.9, 8.3], "600 K": [0.0082, 0.082, 0.82, 7.3], "900 K": [0.0072, 0.072, 0.72, 6.4]}, "third": {"300 K": [0.003, 0.031, 0.32, 3.2], "600 K": [0.0028, 0.028, 0.28, 2.3], "900 K": [0.0022, 0.022, 0.22, 1.8]}}, "fermi_level_below_the_valence_band_top_eV": {"300 K": [-0.13, -0.07, 0.0, 0.12], "600 K": [-0.31, -0.19, -0.07, 0.09], "900 K": [-0.51, -0.34, -0.15, 0.05]}, "conductivity_mass_in_electron_masses": {"300 K": [1.6, 1.7, 1.7, 2.2], "600 K": [2.1, 2.1, 2.2, 2.7], "900 K": [2.7, 2.8, 2.8, 3.4]}, "seebeck_mass_in_electron_masses": {"300 K": [2.6, 2.6, 2.5, 2.2], "600 K": [2.3, 2.3, 2.3, 2.0], "900 K": [2.1, 2.1, 2.1, 1.9]}, "highest_power_factor_over_relaxation_time_1e10_W_per_m_K2_s": {"300 K": 9.3, "600 K": 16, "900 K": 19}, "doping_at_that_power_factor_per_cm3": {"300 K": 2e+20, "600 K": 4e+20, "900 K": 6e+20}, "seebeck_coefficient_at_that_power_factor_microvolt_per_K": {"300 K": 163, "600 K": 178, "900 K": 188}, "gap_of_these_bands_eV": 2.73}, "structure": {"cell": {"a": 16.8, "b": 4.887, "c": 5.552, "beta": 90.51}, "sites": [["Ge", "4e", 0, 0.1832, 0.25], ["Nb", "8f", 0.1682, 0.2432, 0.6785], ["O", "8f", 0.0685, 0.0801, 0.6006], ["O", "8f", 0.142, 0.4567, 0.9356], ["O", "8f", 0.2183, 0.0633, 0.3496]], "relaxed_in": "r²SCAN", "starting_structure": "a calculated one from the Open Quantum Materials Database"}, "ground_state": {"method": "r²SCAN", "program": "dft", "energy_above_hull_meV_per_atom": 23, "magnetic_order": "none"}, "notes_on_the_results": {"notes": ["The bands are r²SCAN's, corrected by a fit to HSE06's own levels at 39 k-points. Near the edges the fit misses a point that is left out of it by about 1 meV, on average.", "The bands have a gap of 2.73 eV, against a gap of 2.11 eV in r²SCAN with spin–orbit coupling.", "Within 0.3 eV of their top, the valence bands have maxima at the zone-boundary point k = (1, 0, 0) (one valley). Here k is in the reciprocal axes of the conventional cell. Valleys with a barrier of under 15 meV between them count as one. Where two bands cross, the interpolation can make the crossing look like a valley.", "The sums count the calculated bands' states within 1.2 eV of the band edges, with BoltzTraP2's limit on the Fermi function's argument (fd._FD_XMAX) set to 60. For the second set, our script finds the mean squared velocity at each energy in bins of 0.005 meV, on up to eight randomly shifted k-meshes.", "BoltzTraP2 interpolated the bands from 1,327 k-points that symmetry leaves distinct, and misses further points near the edges by about 1 meV. The crystal's lattice planes lie up to 8.4 Å apart, so each k-point near a band edge was put on a line of 16 across the zone, at right angles to those planes. As a check, the sums were repeated with lines of half as many, and with a Fourier series that is smoother from one line to the next, each time with other random shifts. That changes the given tables of Seebeck coefficients and conductivities by 1% or less, with a coefficient's size taken as at least 86 μV/K and at most 500.", "The remaining notes are on the crystal's structure and ground state.", "Another structure of this formula, one built by analogy with a form of SnNb₂O₆, in space group Cc, lies 6 meV per atom below the crystal."]}, "run_times": {"this_property": ["r²SCAN+SOC single point with band energies, 6 runs (18 atoms, 36 k-points): from 13 s (bands at 9 k-points) to 40 s (bands at 57 k-points) on 16 vCPUs (Intel Xeon), summing to 2.8 min.", "Gaussian-process model of a hybrid's correction to the bands, 3 runs: 2 s each on 4 vCPUs (AMD EPYC), summing to 6 s.", "HSE06+SOC single point with band energies, 3 runs (18 atoms, 25 k-points, light settings): from 87 s to 2.5 min (both of those: bands at 9 k-points) on 16 vCPUs, summing to 5.5 min.", "r²SCAN+SOC single point with band energies, 12 runs (18 atoms, 36 k-points): from 52 s to 2.9 min (both of those: bands at 94 k-points) on 16 vCPUs (Intel Xeon), summing to 16 min.", "BoltzTraP2, band interpolation and Boltzmann transport, 3 runs (18 atoms, 8 bands): from 24 s to 33 s (both of those: 1,327 irreducible k-points) on 4 vCPUs (AMD EPYC), summing to 83 s.", "BoltzTraP2, band interpolation and search for valleys (18 atoms, 8 bands, 211 irreducible k-points): 5 s on 4 vCPUs (AMD EPYC).", "Together these used 6.5 vCPU-hours."]}}